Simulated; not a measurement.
{"title": "AlCl₃(g) → AlCl₂* + Cl*, at an adatom and the nearest rest atom (bare Ga and bare N) on GaN(000-1)-2×2 with Ga adatoms", "sort": "dissociative adsorption", "process": "epitaxy on GaN from the vapour, or its doping, pretreatment or contamination", "equation": "AlCl₃(g) → AlCl₂* + Cl*", "surface": "GaN(000-1)-2×2 with Ga adatoms: the face that ends in N, with one adatom over a hollow and one rest atom in each 2×2 unit. It is clean. The site is an adatom and the nearest rest atom (Ga and N), which are bare. In the equation, * marks a group on the surface.", "molecules": ["aluminium trichloride"], "series": [{"series": "dissociative adsorption, as the reaction changes (crystal: GaN; face: (000-1)-2×2 with metal adatoms; cover of the other sites: none; at an adatom and the nearest rest atom (bare Ga and bare N))", "what_changes": "the reaction", "here": "AlCl₃(g) → AlCl₂* + Cl*"}, {"series": "dissociative adsorption, as the face changes (reaction: AlCl₃(g) → AlCl₂* + Cl*; crystal: GaN; cover of the other sites: none)", "what_changes": "the face", "here": "(000-1)-2×2 with metal adatoms, at an adatom and the nearest rest atom (bare Ga and bare N)"}, {"series": "dissociative adsorption, as the crystal changes (reaction: AlCl₃(g) → AlCl₂* + Cl*; face: (000-1)-2×2 with metal adatoms; cover of the other sites: none; site: an adatom and the nearest rest atom)", "what_changes": "the crystal", "here": "GaN, at an adatom and the nearest rest atom (bare Ga and bare N)"}], "method": {"slab": "The slab has 8 atomic layers, and was built at the bulk's r²SCAN+rVV10 lattice constants. Its lowest two layers are held, as is the underside's ending of H on three dangling bonds in four and NH₃ on the fourth. The top's reconstruction and cover were chosen, and weren't tested against others. For this record DFT relaxed all but the 45 held atoms of the slab's 120 (Ga₅₁N₅₁H₁₈), in a periodic cell of 11.01 by 11.01 Å at 120° (1.05 nm²) that is 27.5 Å high.", "dft": "Plane-wave PAW DFT in our DFT code, with a cutoff of 510 eV (around which the plane waves fade out), a 2×2 mesh of k-points shifted from Γ by 0.5 and 0.5 of a step, Gaussian smearing of 0.02 eV and a dipole correction. Each gas is one molecule in a box, at the same cutoff. Structures were converged on r²SCAN+rVV10's own forces, to 0.03 eV/Å unless a doubt says otherwise, by our optimiser, in which a learned potential only chooses the next point. Each energy is then a single point with a search for lower electronic states, magnetic ones included. The values in HSE06-D3(BJ), rev-vdW-DF2, RPBE and ωB97M-V are such single points on r²SCAN+rVV10's structures, and not those methods' own minima or saddles. RPBE has no dispersion term, so can put a state that dispersion binds, as it does a large adsorbed molecule, far too high.", "search": "Paths were searched with the potential PET-MAD (PET-MAD-S 1.6, learned from r²SCAN without spin), with D3(BJ) added. From 2 choices of reacting atoms it relaxed 95 poses with the bonds half made, tried to climb from 18 of them to saddles, and drove the bonds from 10 other starts, and found 7 paths, repeats included. The choices were of these sorts: AlCl₂ goes to the Ga adatom and Cl to the N rest atom; AlCl₂ goes to the N rest atom and Cl to the Ga adatom. One of the lowest paths was then tried in DFT. Each saddle has a negative curvature in DFT, and was followed down on both sides. A lower path, or another reaction altogether, may exist. Any barrier between the gas and the path's start wasn't searched for in DFT.", "zero_point_terms": "They are harmonic, from the vibrations of 12 atoms at and around the reacting bonds, with all the others held. Each is for r²SCAN+rVV10's own states, and needn't suit a method whose value is between others.", "warnings": "The optimiser's points go through the program's interface for dynamics, which can warn of a trajectory's energy whenever the search jumps to an unrelated structure. A real change of electronic state at a given structure shows against its single point, and is then listed as a doubt."}, "known_errors": ["This sort of step missed our check against measurements. Against 3 measured activation energies of hydrides' and HCl's sticking on Si(001) and Ge(001), with zero-point terms added and the lowest of our mechanisms for each, r²SCAN+rVV10 was off by 0.33 eV on average (98% of their mean size), and too low in each. On the same structures the error was 0.26 eV (77%) in HSE06-D3(BJ), 0.21 eV (62%) in rev-vdW-DF2, 0.19 eV (57%) in RPBE. An apparent activation energy of sticking is only a rough measure of the saddle's energy from the gas.", "In 94 random steps of this kind, a second search with two to four times the tries found a path more than 0.1 eV lower, or one with no barrier, in 6, where barriers averaged 1.0 eV. Six slower ones hadn't ended, and neither search can find a mechanism that wasn't among its routes.", "On our structures, mostly of non-metals, VASP's single points repeated 133 of r²SCAN+rVV10's barriers to 0.008 eV on average (1% of their mean size), and 159 reaction energies to 0.012 eV (1%). A finer k-mesh moved such values by under 0.01 eV on average (under 1%), and by 0.17 eV at most.", "Energies are electronic ones, extrapolated to no smearing, with no zero-point, thermal or entropy terms and no spin–orbit coupling. They hold for this slab and coverage, and the slab's size wasn't varied for this case."], "reacting_bonds": {"site_and_mechanism": "AlCl₂ goes to the N rest atom and Cl to the Ga adatom", "bonds_to_form": ["Al121–N4", "Cl122–Ga119"], "bonds_to_break": ["Al121–Cl122"]}, "outcome": "One saddle was found on the path.", "values": [{"quantity": "barrier", "definition": "The energy of the saddle less that of the path's start.", "eV": {"r²SCAN+rVV10": 0.64, "HSE06-D3(BJ)": 0.6, "rev-vdW-DF2": 0.6, "RPBE": 0.43, "ωB97M-V": 0.57}, "agreement": "The slab's 4 methods with dispersion span 0.07 eV, or 11% of r²SCAN+rVV10's value.", "zero_point_term_to_add_eV": {"r²SCAN+rVV10": -0.01}}, {"quantity": "saddle's energy from the gas", "definition": "The energy of the saddle less that of the reactants apart. It's negative where the saddle lies below the gas's level.", "eV": {"r²SCAN+rVV10": -3.84, "HSE06-D3(BJ)": -4.33, "rev-vdW-DF2": -3.39, "RPBE": -2.54, "ωB97M-V": -4.32}, "agreement": "The slab's 4 methods with dispersion agree on the sign, and span 0.94 eV, or 24% of r²SCAN+rVV10's value. RPBE, without dispersion, has the same sign as r²SCAN+rVV10.", "zero_point_term_to_add_eV": {"r²SCAN+rVV10": 0.02}}, {"quantity": "reverse barrier", "definition": "The energy of the saddle less that of the path's end.", "eV": {"r²SCAN+rVV10": 1.05, "HSE06-D3(BJ)": 1.21, "rev-vdW-DF2": 0.92, "RPBE": 1.04, "ωB97M-V": 1.18}, "agreement": "The slab's 4 methods with dispersion span 0.29 eV, or 28% of r²SCAN+rVV10's value.", "zero_point_term_to_add_eV": {"r²SCAN+rVV10": -0.01}}, {"quantity": "adsorption energy", "definition": "The energy of the path's start less that of the reactants apart. It's negative where the gas binds, before it reacts. Only places near the reacting sites were searched.", "eV": {"r²SCAN+rVV10": -4.48, "HSE06-D3(BJ)": -4.94, "rev-vdW-DF2": -3.99, "RPBE": -2.97, "ωB97M-V": -4.9}, "agreement": "The slab's 4 methods with dispersion agree on the sign, and span 0.95 eV, or 21% of r²SCAN+rVV10's value. RPBE, without dispersion, has the same sign as r²SCAN+rVV10.", "zero_point_term_to_add_eV": {"r²SCAN+rVV10": 0.03}}, {"quantity": "reaction energy", "definition": "The energy of the path's end less that of the reactants apart. It's negative where the step releases energy. The product is the minimum in which this path ends, and may not be the lowest.", "eV": {"r²SCAN+rVV10": -4.89, "HSE06-D3(BJ)": -5.54, "rev-vdW-DF2": -4.31, "RPBE": -3.59, "ωB97M-V": -5.5}, "agreement": "The slab's 4 methods with dispersion agree on the sign, and span 1.23 eV, or 25% of r²SCAN+rVV10's value. RPBE, without dispersion, has the same sign as r²SCAN+rVV10.", "zero_point_term_to_add_eV": {"r²SCAN+rVV10": 0.03}}], "rate_constants": {"about": "log₁₀ of rates in s⁻¹ over one saddle at one site, by harmonic transition-state theory. Each takes its method's energies, and r²SCAN+rVV10's quantum vibrations of the atoms that the zero-point terms cover, with those under 50 cm⁻¹ raised to that. The spread is that of the methods with dispersion. It isn't the whole error, since tunnelling, other paths, anharmonic motion and the other atoms' entropy are left out. None is given where a barrier is too low for the theory, or from a molecule that the method binds by under 3kT. They haven't been checked against measurements, and aren't rates of growth or etching.", "tables": [{"of": "From the path's start over the saddle. The molecule can desorb instead, so this doesn't rank gases by how readily they react.", "rates": [{"celsius": 700, "log10_per_second": {"r²SCAN+rVV10": 10.0, "HSE06-D3(BJ)": 10.2, "rev-vdW-DF2": 10.2, "RPBE": 11.1, "ωB97M-V": 10.4}, "spread_in_decades": 0.4}, {"celsius": 900, "log10_per_second": {"r²SCAN+rVV10": 10.6, "HSE06-D3(BJ)": 10.7, "rev-vdW-DF2": 10.8, "RPBE": 11.5, "ωB97M-V": 10.9}, "spread_in_decades": 0.3}, {"celsius": 1100, "log10_per_second": {"r²SCAN+rVV10": 11.0, "HSE06-D3(BJ)": 11.1, "rev-vdW-DF2": 11.1, "RPBE": 11.8, "ωB97M-V": 11.2}, "spread_in_decades": 0.2}]}, {"of": "Backwards from the path's end over the saddle.", "rates": [{"celsius": 700, "log10_per_second": {"r²SCAN+rVV10": 7.6, "HSE06-D3(BJ)": 6.8, "rev-vdW-DF2": 8.2, "RPBE": 7.6, "ωB97M-V": 6.9}, "spread_in_decades": 1.4}, {"celsius": 900, "log10_per_second": {"r²SCAN+rVV10": 8.5, "HSE06-D3(BJ)": 7.8, "rev-vdW-DF2": 9.1, "RPBE": 8.5, "ωB97M-V": 8.0}, "spread_in_decades": 1.3}, {"celsius": 1100, "log10_per_second": {"r²SCAN+rVV10": 9.2, "HSE06-D3(BJ)": 8.6, "rev-vdW-DF2": 9.6, "RPBE": 9.2, "ωB97M-V": 8.7}, "spread_in_decades": 1.0}]}]}, "states": {"about": "All of these are r²SCAN+rVV10's, unless a key names another method. An atom's number is its place in the cell, and a bonded neighbour is any atom within about 1.3 times the sum of the covalent radii, which at a saddle can be a mere contact. Energies count from the surface before the step, with any arriving gas far away. An imaginary wavenumber is from DFT's curvature along a direction that the optimiser's model gave, so its size is a lower limit. A slab's gap and edges are those of the whole thin slab at its k-points, surface states and underside included, so they aren't the material's own. Those points omit Γ, so they can overstate even the slab's gap, and serve only to compare states. Where a molecule has no bound empty level, its LUMO is a state of its box. The dipole is the whole cell's, and is positive where its positive end is on top.", "in_order": [{"state": "the surface before the step", "is": "a minimum", "bonded_neighbours_Å": {"N4": "Ga16 1.85, Ga13 1.85, Ga18 1.85", "Ga119": "N5 1.95, N8 1.95, N10 1.95"}, "bader_charges_e": {"N4": -1.61, "Ga119": 1.39}, "gap_eV": {"r²SCAN+rVV10": 1.23, "HSE06-D3(BJ)": 1.93}, "band_edges_from_the_vacuum_eV": {"r²SCAN+rVV10": {"highest_filled": -5.01, "lowest_empty": -3.78}, "HSE06-D3(BJ)": {"highest_filled": -5.23, "lowest_empty": -3.3}}, "dipole_e_Å": -0.21}, {"state": "the arriving gas", "is": "a molecule of AlCl₃", "lengths_Å": {"Al121–Cl122": 2.07}, "bonded_neighbours_Å": {"Al121": "Cl123 2.07, Cl124 2.07, Cl122 2.07", "Cl122": "Al121 2.07"}, "bader_charges_e": {"Al121": 2.44, "Cl122": -0.81}, "homo_lumo_gap_eV": {"r²SCAN+rVV10": 6.51, "HSE06-D3(BJ)": 7.14}}, {"state": "the path's start", "is": "a minimum", "energy_eV": -4.48, "lengths_Å": {"Al121–N4": 1.83, "Cl122–Ga119": 2.5, "Al121–Cl122": 2.24}, "bonded_neighbours_Å": {"N4": "Al121 1.83, Ga16 1.96, Ga13 1.96, Ga18 1.96", "Ga119": "N5 1.98, N8 1.98, N10 1.99, Cl122 2.50", "Al121": "N4 1.83, Cl122 2.24, Cl124 2.24, Cl123 2.24", "Cl122": "Al121 2.24, Ga119 2.50"}, "bader_charges_e": {"N4": -1.91, "Ga119": 1.54, "Al121": 2.47, "Cl122": -0.75, "sum over the atoms from the gas": 0.21}, "gap_eV": {"r²SCAN+rVV10": 1.6, "HSE06-D3(BJ)": 2.37}, "dipole_e_Å": -0.37, "other_bonds_since_the_reactants": "Ga118–Cl124 and Ga120–Cl123 formed"}, {"state": "the saddle", "is": "a saddle", "energy_eV": -3.84, "lengths_Å": {"Al121–N4": 1.79, "Cl122–Ga119": 2.16, "Al121–Cl122": 3.82}, "angles_deg": {"Cl122–Al121–N4": 98, "Al121–Cl122–Ga119": 84}, "imaginary_wavenumber_per_cm": 68, "bonded_neighbours_Å": {"N4": "Al121 1.79, Ga16 1.97, Ga13 1.97, Ga18 1.98", "Ga119": "N10 2.01, N8 2.04, N5 2.04, Cl122 2.16", "Al121": "N4 1.79, Cl123 2.15, Cl124 2.15", "Cl122": "Ga119 2.16"}, "bader_charges_e": {"N4": -1.94, "Ga119": 1.64, "Al121": 2.44, "Cl122": -0.62, "sum over the atoms from the gas": 0.28}, "gap_eV": {"r²SCAN+rVV10": 1.5, "HSE06-D3(BJ)": 2.26}, "dipole_e_Å": -0.53, "other_bonds_since_the_reactants": "Ga118–Cl124 and Ga120–Cl123 formed"}, {"state": "the path's end", "is": "a minimum", "energy_eV": -4.89, "lengths_Å": {"Al121–N4": 1.9, "Cl122–Ga119": 2.13, "Al121–Cl122": 5.82}, "bonded_neighbours_Å": {"N4": "Al121 1.90, Ga16 1.93, Ga13 1.93, Ga18 1.96", "Ga119": "N10 2.03, N8 2.06, N5 2.06, Cl122 2.13", "Al121": "N4 1.90, N11 2.02, N2 2.02, Cl123 2.45, Cl124 2.45", "Cl122": "Ga119 2.13"}, "bader_charges_e": {"N4": -1.86, "Ga119": 1.66, "Al121": 2.48, "Cl122": -0.59, "sum over the atoms from the gas": 0.54}, "gap_eV": {"r²SCAN+rVV10": 2.08, "HSE06-D3(BJ)": 2.92}, "dipole_e_Å": -0.85, "other_bonds_since_the_reactants": "N2–Al121, N11–Al121, Ga118–Cl124 and Ga120–Cl123 formed"}]}, "structures": {"about": "Positions in Å of the reacting groups and the atoms that hold them, with the vacuum along +z. The slab is periodic in its plane, so two bonded atoms may be printed a cell apart. The minima and saddles are r²SCAN+rVV10's.", "the path's start": "N2 7.38 0.10 16.71; N4 4.59 1.59 16.74; N5 1.90 3.26 16.71; N8 4.47 4.75 16.71; N10 1.91 6.22 16.77; N11 4.47 -1.57 16.71; Ga13 3.70 0.05 15.91; Ga16 6.36 1.59 15.91; Ga18 3.70 3.13 15.91; Ga118 8.19 1.59 17.73; Ga119 2.78 4.71 17.73; Ga120 2.78 -1.53 17.73; Al121 4.59 1.59 18.57; Cl122 3.60 3.30 19.63; Cl123 3.60 -0.12 19.63; Cl124 6.56 1.59 19.63", "the saddle": "N2 7.36 0.12 16.75; N4 4.60 1.56 16.70; N5 1.91 3.27 16.74; N8 4.47 4.75 16.74; N10 1.91 6.22 16.78; N11 4.47 -1.55 16.75; Ga13 3.67 0.03 15.88; Ga16 6.39 1.60 15.88; Ga18 3.68 3.16 15.95; Ga118 8.23 1.62 17.71; Ga119 2.76 4.75 17.86; Ga120 2.74 -1.55 17.71; Al121 4.83 1.17 18.42; Cl122 3.07 4.21 19.93; Cl123 3.52 0.01 19.68; Cl124 6.49 1.72 19.68", "the path's end": "N2 7.17 0.10 16.80; N4 4.64 1.49 16.68; N5 1.91 3.27 16.78; N8 4.47 4.74 16.78; N10 1.92 6.21 16.70; N11 4.58 -1.39 16.80; Ga13 3.61 0.09 15.82; Ga16 6.37 1.69 15.82; Ga18 3.72 3.09 16.06; Ga118 8.16 1.64 17.79; Ga119 2.74 4.79 17.89; Ga120 2.75 -1.48 17.79; Al121 5.41 0.16 17.80; Cl122 2.72 4.82 20.02; Cl123 3.84 -0.47 19.56; Cl124 6.74 1.21 19.56"}, "run_times": ["relaxations with the learned potential PET-MAD and D3(BJ) (120 atoms): 26 s on 8 vCPUs (Intel Xeon).", "search for the step's paths with the learned potential PET-MAD and D3(BJ) (124 atoms): 3,632 s on 16 vCPUs (AMD EPYC).", "r²SCAN+rVV10 relaxation in our DFT code, with the learned potential PET-MAD choosing the steps, 2 runs (120 to 124 atoms): 55 to 92 s each on 16 vCPUs (AMD EPYC).", "r²SCAN+rVV10 single point in our DFT code, with a search for lower electronic states, 5 runs (120 to 124 atoms): 145 to 1,079 s each on 16 vCPUs (AMD EPYC, Intel Xeon).", "r²SCAN+rVV10 relaxation of a molecule in our DFT code, with the learned potential PET-MAD choosing the steps (4 atoms): 15 s on 8 vCPUs (AMD EPYC).", "r²SCAN+rVV10 single point of a molecule in our DFT code, with a search for lower electronic states (4 atoms): 17 s on 8 vCPUs (AMD EPYC).", "r²SCAN+rVV10 search for saddles and their ends in our DFT code, with the learned potential PET-MAD choosing the steps (124 atoms): 416 s on 16 vCPUs (AMD EPYC).", "rev-vdW-DF2 single point of a molecule in our DFT code, with a search for lower electronic states (4 atoms): 14 s on 8 vCPUs (AMD EPYC).", "RPBE single point of a molecule in our DFT code, with a search for lower electronic states (4 atoms): 5 s on 8 vCPUs (AMD EPYC).", "HSE06-D3(BJ) single point of a molecule in our DFT code, with a search for lower electronic states (4 atoms): 14 s on 8 vCPUs (AMD EPYC).", "ωB97M-V single point of a molecule in our DFT code, with a search for lower electronic states (4 atoms): 46 s on 8 vCPUs (AMD EPYC).", "rev-vdW-DF2 single point in our DFT code, with a search for lower electronic states (120 atoms): 91 s on 16 vCPUs (AMD EPYC).", "RPBE single point in our DFT code, with a search for lower electronic states (120 atoms): 56 s on 16 vCPUs (AMD EPYC).", "HSE06-D3(BJ) single point in our DFT code, with a search for lower electronic states (120 atoms): 28 s on one H200.", "ωB97M-V single point in our DFT code, with a search for lower electronic states (120 atoms): 4,981 s on 16 vCPUs (AMD EPYC 9755).", "rev-vdW-DF2 single points on 3 structures in our DFT code, with a search for lower electronic states (124 atoms): 297 s on 16 vCPUs (AMD EPYC).", "RPBE single points on 3 structures in our DFT code, with a search for lower electronic states (124 atoms): 467 s on 16 vCPUs (Intel Xeon).", "HSE06-D3(BJ) single points on 3 structures in our DFT code, with a search for lower electronic states (124 atoms): 68 s on one H100.", "ωB97M-V single points on 3 structures in our DFT code, with a search for lower electronic states (124 atoms): 160 s on one H100.", "r²SCAN+rVV10 force constants by finite differences in our DFT code, 4 runs (120 to 124 atoms): 1,188 to 1,573 s each on 16 vCPUs (AMD EPYC, AMD EPYC 9755, Intel Xeon).", "r²SCAN+rVV10 force constants by finite differences in our DFT code (4 atoms): 72 s on 8 vCPUs (AMD EPYC)."]}